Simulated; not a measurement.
{"formula": "CdGaSbS", "space_group": "R3m", "property": "dielectric response", "method": {"name": "r²SCAN perturbation theory for the field, and r²SCAN+rVV10 finite displacements for the vibrations, at 0 K", "program": "dft", "known_error": "In our tests against measurements, in r²SCAN, electronic permittivities of main-group and closed-shell compounds were typically 4% too high (65 crystals), and static ones under 20 were 4% off (85, mostly measured at room temperature)."}, "notes": ["In our tests on crystals that have gaps under 1.5 eV and no Pb or Bi, the electronic permittivity was up to 40% off.", "The indices and the reflectance, at normal incidence, hold well below the gap and above the vibrations, and the polarisability is by Clausius and Mossotti's relation. A single permittivity is a mean over directions, and the single index and the reflectance follow from the mean electronic permittivity. The principal indices are listed lowest first, and the birefringence is their spread.", "Tensors have x along a and y in the plane of a and b, and a Born tensor is that of the atom at its site's listed position, with a row for each direction of the field.", "The listed frequencies are harmonic, at Γ and transverse, with each degenerate set given once. Stability away from Γ wasn't calculated.", "The static permittivity is for a cell that keeps its shape, so it leaves out any part from a piezoelectric strain.", "The values leave out spin–orbit coupling.", "The remaining notes are on the crystal's structure and ground state.", "Without spin–orbit coupling, a narrow gap in r²SCAN+rVV10 of a compound of Sb, Te, Hg or Tl can be too wide as well as too narrow.", "With spin–orbit coupling a gap in r²SCAN+rVV10 is usually too narrow, so it needn't be nearer the real one than the gap without."], "caution": "Some of these results are doubtful; see the notes after them.", "structure": {"cell": {"a": 4.239, "c": 20.65}, "sites": [["Cd", "3a", 0, 0, 0], ["Ga", "3a", 0, 0, 0.489], ["Sb", "3a", 0, 0, 0.8655], ["S", "3a", 0, 0, 0.3762]], "relaxed_in": "r²SCAN+rVV10", "starting_structure": "a calculated one, made by putting other elements into a structure from the Materials Project or the Crystallography Open Database and relaxing it with the learned potential PET-OMat"}, "values": {"static_permittivity": 12.2, "electronic_permittivity": 9.21, "ionic_permittivity": 2.97, "refractive_index": 3.04, "principal_refractive_indices": [2.872, 3.114, 3.114], "birefringence": 0.242, "reflectance_below_the_gap": 0.254, "electronic_polarisability_Å3_per_formula_unit": 18.7, "static_permittivity_tensor": [[12.4, 0, 0], [0, 12.4, 0], [0, 0, 11.7]], "electronic_permittivity_tensor": [[9.7, 0, 0], [0, 9.7, 0], [0, 0, 8.25]], "born_charges_e": [{"site": "Cd", "mean": 2.18, "tensor": [[2.07, 0, 0], [0, 2.07, 0], [0, 0, 2.42]]}, {"site": "Ga", "mean": 2.07, "tensor": [[2.04, 0, 0], [0, 2.04, 0], [0, 0, 2.13]]}, {"site": "Sb", "mean": -1.59, "tensor": [[-1.81, 0, 0], [0, -1.81, 0], [0, 0, -1.15]]}, {"site": "S", "mean": -2.67, "tensor": [[-2.3, 0, 0], [0, -2.3, 0], [0, 0, -3.39]]}], "infrared_active_frequencies_cm-1": [44, 150, 189, 216, 235, 307], "permittivity_that_each_adds": [0.05, 0.46, 0.03, 1.04, 0.73, 0.67], "other_optical_frequencies_cm-1": [], "highest_polar_longitudinal_frequency_cm-1": 344}, "ground_state": {"method": "r²SCAN+rVV10", "program": "dft", "energy_above_hull_meV_per_atom": 14, "magnetic_order": "none"}, "notes_on_the_results": {"notes": ["The least direct gap is only 0.52 eV in r²SCAN, whose gaps are usually too narrow, so the electronic permittivity and the figures that follow from it may be too large. In our tests r²SCAN's ε∞ was 7% above measurement in GaAs, but 29% in Cu₂O, whose band edge has d states.", "Of the 2.97 that the ions add to the mean permittivity, 1.04 comes from the vibration at 216 cm⁻¹ (kinetic energy 81% S and 16% Cd), 0.73 from that at 235 cm⁻¹ (63% Ga and 34% Sb) and 0.67 from that at 307 cm⁻¹ (73% S and 26% Ga). The lowest vibration that adds 0.1 or more is at 150 cm⁻¹ (63% Cd and 22% Ga), and adds 0.46. The polar vibrations' mean frequency, weighted by what each adds and taken over inverse squares, is 214 cm⁻¹. That leaves out those under 150 cm⁻¹, which together add only 0.05.", "The lowest optical vibration's kinetic energy is 50% Cd, 27% Sb and 15% Ga, and the highest one's 73% S and 26% Ga."]}, "run_times": {"this_property": ["r²SCAN+rVV10 finite-difference Γ-point phonons with their ground state (4 atoms, 392 k-points): 28 s on 16 vCPUs (AMD EPYC).", "r²SCAN DFPT permittivity and Born charges with their ground state (4 atoms, 392 k-points, further k-points of its own for the field's response): 37 s on 16 vCPUs (AMD EPYC).", "Together these used 17 vCPU-minutes."]}}